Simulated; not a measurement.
{"formula": "CuBSeS", "space_group": "Cc", "property": "point defect", "of": {"defect": "interstitial H"}, "method": {"name": "HSE06 supercell at one k-point, with the atoms held where r²SCAN left them after a search in PBEsol, and corrected for its size", "program": "VASP 6.6.1, with our DFT code for the band gap and the permittivities, and pydefect 0.10.1 for the correction", "known_error": "Hydrogen's levels were 0.09 eV from measured ones on average in eight semiconductors."}, "notes": ["Charges from +1 to −1 were calculated, in a supercell of 64 atoms whose images lie 10.3 Å apart. There, at one mean-value k-point, away from Γ, VASP relaxed twelve defect structures with PBEsol, and then, with r²SCAN, the best at each charge that the defect held. A relaxation stops, often at its first step in the second functional, once it is predicted to gain under 4 meV more in the first or 8 meV in the second, and that gain is counted. One that runs out of steps may have up to 50 meV left. The size correction (after Kumagai and Oba) uses a static permittivity of 9.3 to 9.8 by axis.", "Only its likeliest places were calculated, so a lower one may have been missed. Only the nearest neighbours are listed, so longer bonds may be left out.", "The remaining notes are on the crystal's structure and ground state.", "r²SCAN puts Cu's and Ag's filled d levels too high, so such a compound's gap is typically 0.6 to 1.1 eV too narrow, and can close."], "values": {"host_band_gap_eV": 2.37, "stable_charges": [1, -1], "transition_levels": [{"charges": "+1/-1", "above_valence_band_eV": 0.68, "below_conduction_band_eV": 1.69}]}, "structure": {"cell": {"a": 7.272, "b": 7.272, "c": 5.846, "beta": 127.08}, "sites": [["Cu", "4a", 0, 0.137, 0], ["B", "4a", 0.0228, 0.385, 0.5011], ["Se", "4a", 0.165, 0.1479, 0.7502], ["S", "4a", 0.1161, 0.4019, 0.2516]], "relaxed_in": "r²SCAN", "starting_structure": "a calculated one from the Open Quantum Materials Database"}, "ground_state": {"method": "r²SCAN", "program": "our DFT code", "energy_above_hull_meV_per_atom": 35, "magnetic_order": "none"}, "notes_on_the_results": {"notes": ["VASP then ran HSE06 on three of the defect's structures and on the perfect cell, with the atoms held. Those are the states that were stable in r²SCAN or might become so, and the hybrid hasn't tested any other charge. The valence-band top is the perfect cell's highest level, moved by r²SCAN's step from its k-point to the true top, and the gap of 2.4 eV is HSE06's by our DFT code.", "As the Fermi level rises through the gap, the defect's charge goes from +1 to −1. (+1/−1) lies 0.68 eV above the valence-band top and 1.69 eV below the conduction-band bottom. It takes more than one electron at once (negative U), and there the charge 0 lies 0.61 eV higher by a hydrogen-like estimate.", "Counting from the valence-band top, the study from r²SCAN's energies, in the same gap, has (+1/−1) at 0.70 eV.", "At a charge of +1, it has 1 S at 1.40 Å, and one Cu atom has moved 0.7 Å away from it. At a charge of −1, it has 1 B at 1.17 Å, and one B atom has moved 1.0 Å towards it."]}, "run_times": {"this_property": ["Our DFT code, r²SCAN single point (8 atoms, 75 k-points): 12 s on 4 vCPUs (AMD EPYC).", "Our DFT code, HSE06 single point with band energies (8 atoms, 75 k-points, bands at 2 k-points): 49 s on 16 vCPUs (AMD EPYC).", "Our DFT code, r²SCAN single point with band energies (8 atoms, 150 k-points, bands at 4 k-points): 15 s on 4 vCPUs (AMD EPYC).", "Our DFT code, r²SCAN DFPT Γ-point phonons, permittivity and Born charges with their ground state (8 atoms, 120 k-points, further k-points of its own for the field's response): 44 s on 16 vCPUs (AMD EPYC).", "pydefect, finite-size charge corrections, 14 runs: 2 to 3 s each on 4 vCPUs, summing to 29 s.", "Its runs, timed or not, include those on the perfect crystal, and the semilocal search for the defect's structures."]}}